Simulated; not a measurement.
{"formula": "Rb2NaRhF6", "space_group": "Fm-3m", "property": "lattice thermal conductivity", "of": {"temperature_K": 300}, "method": {"name": "the phonons' Boltzmann equation with three-phonon, four-phonon and isotope scattering, and wave-like tunnelling between branches, on forces from r²SCAN", "program": "The DFT code, phono3py 4.13 and FourPhonon 1.3, with our own scripts for the force constants", "known_error": "In our test of r²SCAN near 300 K on 7 crystals with such strongly damped phonons, it was typically a factor of 1.4 from the measured value, and mostly too low."}, "notes": ["The conductivity is a mean over directions, for the perfect lattice as it is at 0 K, whether or not that survives to this temperature.", "The force constants were fitted to the forces in 52 randomly displaced supercells, with Born charges found by perturbation theory with r²SCAN.", "The strongest bonds set the cubic forces' share, which says little of a loosely held atom.", "The carriers' medians are weighted by the heat that each mode carries, and that of the free path needn't be the product of the other two. These medians follow whichever modes still carry the heat, so more scattering can raise them.", "Branches are counted from the lowest at each wavevector.", "The phonons' mesh has 729 wavevectors, and a listed mode's share of the heat is that of all its equivalent wavevectors together. The modes nearest Γ also stand for the longer waves that the mesh misses, so their shares, and those of the lowest frequencies, depend on the mesh. The four-phonon rates are sampled at random, so the lifetime and share of a mode that is scattered mostly that way can be far off.", "Tunnelling between branches is in the conductivity, and is left out of the shares of the heat and of the medians.", "Wavevectors q are in the reciprocal axes of the conventional cell.", "The remaining notes are on the crystal's structure and ground state.", "In our tests on compounds of Rh, Ir, Pd, Pt or Au with oxygen or a halogen, the gap in r²SCAN was typically 30 to 50% narrower than HSE06's, which may itself be too wide."], "caution": "Some of these results are doubtful; see the notes after them.", "structure": {"cell": {"a": 8.467}, "sites": [["Rb", "8c", 0.25, 0.25, 0.25], ["Na", "4a", 0, 0, 0], ["Rh", "4b", 0.5, 0.5, 0.5], ["F", "24e", 0.2653, 0, 0]], "relaxed_in": "r²SCAN", "starting_structure": "a measured one from the Crystallography Open Database"}, "values": {"conductivity_W_per_m_K": 1.9, "isotopically_pure_conductivity_W_per_m_K": 1.9, "conductivity_in_100_nm_grains_W_per_m_K": 1.6, "frequency_below_which_heat_is_carried_in_100_nm_grains_cm-1": {"50%": 56, "90%": 114}, "percent_of_heat_by_the_lowest_three_branches_in_100_nm_grains": 82, "lattice_thermal_diffusivity_mm2_per_s": 0.8, "isochoric_heat_capacity_MJ_per_m3_K": 2.39, "heat_carriers": {"median_free_path_nm": 18, "median_speed_km_per_s": 2.1, "median_lifetime_ps": 6.7, "percent_of_heat_capacity_that_carries_half_the_heat": 1.3}, "frequency_below_which_heat_is_carried_cm-1": {"50%": 51, "90%": 104}, "percent_of_heat_by_frequency_cm-1": {"0 to 50": 46, "50 to 75": 37, "75 to 100": 6, "100 to 125": 4, "125 to 150": 0, "150 to 175": 0, "175 to 200": 0, "200 to 225": 1, "225 to 250": 2, "over 250": 3}, "percent_of_heat_by_branch": {"1": 29, "2": 26, "3": 30, "4": 1, "5": 1, "6": 1, "7 to 30": 12}, "modes_that_carry_the_most_heat": [{"branch": 3, "at": "q = (1/9, 1/9, 1/9)", "equivalent_wavevectors": 8, "frequency_cm-1": 32, "speed_km_per_s": 4.0, "lifetime_ps": 16, "percent_of_heat": 8.2}, {"branch": 3, "at": "q = (2/9, 0, 0)", "equivalent_wavevectors": 6, "frequency_cm-1": 39, "speed_km_per_s": 4.2, "lifetime_ps": 12, "percent_of_heat": 4.5}, {"branch": 3, "at": "q = (1/3, 1/9, 1/9)", "equivalent_wavevectors": 24, "frequency_cm-1": 60, "speed_km_per_s": 3.4, "lifetime_ps": 5.2, "percent_of_heat": 4.2}, {"branch": 3, "at": "q = (2/9, 2/9, 0)", "equivalent_wavevectors": 12, "frequency_cm-1": 51, "speed_km_per_s": 3.7, "lifetime_ps": 7.0, "percent_of_heat": 3.5}, {"branch": 2, "at": "q = (1/3, 1/9, 1/9)", "equivalent_wavevectors": 24, "frequency_cm-1": 35, "speed_km_per_s": 2.4, "lifetime_ps": 9.0, "percent_of_heat": 3.5}, {"branch": 3, "at": "q = (1/3, 1/3, 1/9)", "equivalent_wavevectors": 24, "frequency_cm-1": 72, "speed_km_per_s": 2.7, "lifetime_ps": 6.6, "percent_of_heat": 2.9}, {"branch": 1, "at": "q = (1/3, 1/9, 1/9)", "equivalent_wavevectors": 24, "frequency_cm-1": 34, "speed_km_per_s": 2.2, "lifetime_ps": 8.5, "percent_of_heat": 2.9}, {"branch": 2, "at": "q = (2/9, 2/9, 0)", "equivalent_wavevectors": 12, "frequency_cm-1": 33, "speed_km_per_s": 2.5, "lifetime_ps": 12, "percent_of_heat": 2.8}], "heat_capacity_weighted_anharmonic_linewidth_percent_of_frequency": 4.6, "that_linewidth_without_four_phonon_scattering_percent": 2.5, "cubic_forces_at_classical_thermal_displacements_percent_of_harmonic": 21, "four_phonon_percent_of_heat_carrying_phonons_scattering": 26, "tunnelling_percent_of_conductivity": 11}, "ground_state": {"method": "r²SCAN", "program": "dft", "energy_above_hull_meV_per_atom": 0, "magnetic_order": "none"}, "notes_on_the_results": {"notes": ["The conductivity would be 47% higher without four-phonon scattering, and unchanged in the relaxation-time approximation.", "Our own correction for the longest sound waves, which phono3py's mesh samples poorly, gives 11% of the conductivity.", "The grains' walls are taken to scatter every phonon. The conductivity in grains includes 0.20 W/(m K) of tunnelling, which was calculated again with the walls' scattering added to the modes' widths.", "Tunnelling isn't calculated again for the mean values without four-phonon scattering and with one isotope of each element, but is held at 0.20 W/(m K).", "By the fitted force constants, the lowest optical mode at Γ is 85 cm⁻¹, with 100% of its kinetic energy on F; and the lowest mode of the waves that double the cell, at L, is 66 cm⁻¹, moving the atoms mostly across the wavevector, with 63% of its kinetic energy on Rb, 19% on F and 18% on Rh. A mode can be low because its atoms are heavy, so these shares needn't show which atom is held most loosely.", "At 300 K its phonons are strongly damped. Heat then also shifts their frequencies, which is left out, and can change the value by a third or more.", "A separate calculation of its harmonic spectrum, by frozen waves, found no imaginary mode at its own wavevectors."]}, "run_times": {"this_property": ["Drawing of randomly displaced supercells: 1 s on 4 vCPUs (AMD EPYC).", "r²SCAN single point, 46 runs: from 8 s (30 atoms, 2×2×2 k-mesh) to 20 s (40 atoms, 2×2×2 k-mesh) on 4 vCPUs (AMD EPYC), summing to 11 min.", "r²SCAN single point, 10 runs (50 atoms): from 7 s (2×2×2 k-mesh) to 16 s (12 k-points) on 16 vCPUs (AMD EPYC), summing to 1.8 min.", "r²SCAN DFPT permittivity and Born charges with their ground state (10 atoms, 5×5×5 k-mesh, further k-points of its own for the field's response): 18 s on 4 vCPUs (AMD EPYC).", "phono3py and FourPhonon, phonon Boltzmann transport with three-phonon scattering and randomly sampled four-phonon processes, after a fit of force constants to given forces (10 atoms, 729 three-phonon q-points): 40 s on 16 vCPUs (Intel Xeon).", "Together these used 86 vCPU-minutes."]}}